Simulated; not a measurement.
{"title": "Self-diffusion of Ag in Ag, by vacancies", "series": ["Guests in Ag, on the host's site"], "method": "Plane-wave PAW DFT in our DFT code, in a neutral periodic cell of the ideal crystal, of fixed size, at 0 K, with no zero-point energy or spin–orbit coupling. The learned potential PET-MAD-S 1.6 proposed starting structures, and gives none of the values. r²SCAN relaxed them with quicker settings: a 2×2×2 k-mesh, a smearing of 0.2 eV, coarser grids, larger cores for a host's late metals, and plane waves that fade out around 390 eV. r²SCAN's energies are single points at those structures, on a 6×6×6 mesh (interpolated from a coarser one) with that cutoff at 450 eV and a search for lower electronic and magnetic states, and are extrapolated from a smearing of 0.1 eV to none. PBEsol, RPBE and optB86b-vdW gave single points on the coarse mesh, with spin only where r²SCAN has moments and with those structures stretched to each one's own lattice, and take r²SCAN's correction for the mesh.", "search": "The potential found 5 forms and tried 29 paths between them. r²SCAN then made 6 relaxations, screened the saddles that could matter by single points, and made 4 climbing-image elastic bands, from bent starts. No saddle's vibrations were calculated. The search allows one vacancy, within 5.3 Å of the guest, and at most one host atom on a wrong site, so it leaves out clusters of vacancies. This is diffusion through the perfect lattice, while in a real film grain boundaries are often much faster.", "definitions": "The guest is one marked atom of the host's. The migration barrier is the highest saddle of the lowest path found on which the guest can travel without end, over the defect's lowest form. The activation energy also has the cost of making the vacancy. A removed host atom joins the host. A relaxation volume is by how much the defect would swell a free crystal, and directions are on the conventional cell's three axes.", "known_errors": "Against measurements, the main method's activation energies were 7% off on average (0.23 eV, and at worst 32% too low, for Pt in Pt) for self-diffusion in 9 metals, and 6% off on average (0.22 eV, and at worst 17% too high, for Al in Zr) for 14 solutes in Ni, W, Ti and Zr. Differences between guests in one host were off by 0.28 eV, which is 74% of their mean size, and 10 of the 11 over 0.3 eV had the right sign. That misses our mark for the differences. The barrier wasn't checked apart from the other terms. In tests, a final mesh 1.6 times as dense moved 9 barriers by 0.01 eV on average (0.4% of their size, and 0.03 eV at most), and 21 vacancies' formation energies by 0.03 eV on average (1.4% of their size, and 0.13 eV at most). Cells of twice the size moved 14 barriers by 0.09 eV on average (3.0% of their size, and 0.39 eV at most), and 12 vacancies' formation energies by 0.07 eV on average (2.3% of their size, and 0.29 eV at most). VASP in our DFT code's place moved 7 barriers by 0.01 eV on average (0.3% of their size, and 0.02 eV at most), and 4 vacancies' formation energies by 0.01 eV on average (0.3% of their size, and 0.02 eV at most). The search can miss a lower path or form. Of 53 routes that a test searched again, twice as hard and with other potentials, 4 ended with a saddle or a resting form over 0.1 eV lower, and 2 with one that much higher, by up to 23% of the barrier. ", "host": {"name": "Ag", "structure": "face-centred cubic", "space_group": "Fm-3m (225)", "r²SCAN lattice constants, Å": [4.105, 4.105, 4.105], "r²SCAN bulk modulus, GPa": 104, "supercell": "108 sites, at least 12.31 Å from their images"}, "values": {"migration barrier, eV": {"r²SCAN": 0.61, "PBEsol": 0.7, "RPBE": 0.54, "optB86b-vdW": 0.64}, "vacancy's formation energy, eV": {"r²SCAN": 0.84, "PBEsol": 0.99, "RPBE": 0.64, "optB86b-vdW": 0.95}, "activation energy with equilibrium vacancies, eV": {"r²SCAN": 1.45, "PBEsol": 1.7, "RPBE": 1.17, "optB86b-vdW": 1.59}, "directions": "That barrier is for travel in all three dimensions.", "agreement": "r²SCAN, PBEsol, RPBE and optB86b-vdW put the migration barrier from 0.54 to 0.70 eV, a spread of 26% of r²SCAN's value."}, "rates": {"about": "Each is log₁₀ of a rate in s⁻¹, as ν exp(−E/kT) with that functional's energy. ν is 1.8 THz, the frequency in a sine-shaped well of the limiting hop's r²SCAN height, length and mass. That leaves out the entropy and the number of equivalent hops, which can add two or more decades, and an error of 0.1 eV is 0.75 decades at 400 °C.", "one vacancy's passages over the highest saddle": {"100 °C": {"r²SCAN": 4.0, "PBEsol": 2.7, "RPBE": 5.0, "optB86b-vdW": 3.6}, "400 °C": {"r²SCAN": 7.7, "PBEsol": 7.0, "RPBE": 8.2, "optB86b-vdW": 7.5}, "800 °C": {"r²SCAN": 9.4, "PBEsol": 8.9, "RPBE": 9.7, "optB86b-vdW": 9.2}}, "one guest atom's, with equilibrium vacancies": {"100 °C": {"r²SCAN": -7.3, "PBEsol": -10.7, "RPBE": -3.6, "optB86b-vdW": -9.2}, "400 °C": {"r²SCAN": 1.4, "PBEsol": -0.4, "RPBE": 3.5, "optB86b-vdW": 0.4}, "800 °C": {"r²SCAN": 5.4, "PBEsol": 4.3, "RPBE": 6.7, "optB86b-vdW": 4.8}}}, "the lowest form, in r²SCAN": {"form": "The guest is on a site of Ag, 0.01 Å from its centre. Empty site: Ag (5.0 Å from the guest).", "guest's nearest atoms' distances, Å": {"Ag": [2.9, 2.9, 2.9, 2.9, 2.9, 2.91, 2.91, 2.91, 2.91, 2.91, 2.91, 2.91]}, "guest's Bader charge, e": 0.0, "guest's Bader volume, Å³": 17.3, "guest's moment, μB": 0.0, "relaxation volume, Å³": -5.6, "atoms around the guest (x y z from it, Å)": "Ag -2.05 0.00 -2.05; Ag 2.05 -2.05 0.00; Ag 0.00 -2.05 2.05; Ag -2.04 0.01 2.06; Ag 2.06 0.01 -2.05; Ag 0.00 2.06 -2.05; Ag -2.05 2.06 0.00; Ag 2.06 0.01 2.06; Ag -0.02 -2.07 -2.05; Ag 0.00 2.06 2.05; Ag -2.05 -2.07 -0.02; Ag 2.06 2.06 0.00"}, "the highest saddle, in r²SCAN": {"on a hop in which": "an atom of Ag moves 2.82 Å", "that atom's nearest atoms' distances, Å": {"Ag": [2.68, 2.68, 2.69, 2.69, 3.1, 3.1, 3.13, 3.14]}, "guest's nearest atoms' distances, Å": {"Ag": [2.68, 2.81, 2.81, 2.85, 2.85, 2.86, 2.87, 2.87, 2.93, 2.93, 3.01]}, "guest's Bader charge, e": -0.02, "guest's Bader volume, Å³": 17.4, "guest's moment, μB": 0.0, "relaxation volume, Å³": -2.4, "atoms around the guest (x y z from it, Å)": "Ag -2.23 -1.05 1.06; Ag 1.92 -0.03 -2.06; Ag 1.92 2.06 0.03; Ag -0.19 2.01 -2.01; Ag 1.92 -2.11 0.02; Ag 1.92 -0.02 2.11; Ag -0.19 -2.09 -1.97; Ag -0.19 1.97 2.09; Ag -2.23 1.90 0.11; Ag -2.23 -0.10 -1.90; Ag -0.01 -2.13 2.13"}, "path": {"about": "Energies here are r²SCAN's with the quicker settings, over form A, which is the lowest with the final ones. These hops can be repeated without end, and each round advances the guest by 1.45 Å along [0 1 1] on average.", "forms": {"A": {"energy, eV": 0.0, "form": "The guest is on a site of Ag, 0.01 Å from its centre. Empty site: Ag (5.0 Å from the guest)."}, "B": {"energy, eV": 0.0, "form": "The guest is on a site of Ag, 0.04 Å from its centre. Empty site: Ag (2.9 Å from the guest)."}}, "hops": [{"from": "B", "to": "B", "in which": "the guest moves 2.83 Å", "top, eV": 0.58}, {"from": "B", "to": "B", "in which": "an atom of Ag moves 2.82 Å", "top, eV": 0.58}]}, "run_times": ["r²SCAN relaxation of the perfect supercell, in our DFT code (108 atoms): 87 s on 16 vCPUs (AMD EPYC).", "r²SCAN single points at the full cutoff, on the fine mesh with a search for lower electronic states, and on the coarse mesh, in our DFT code, 6 runs (107 to 108 atoms): 35 to 50 s each on one H100.", "single points in PBEsol, RPBE, optB86b-vdW, in our DFT code, 3 runs (107 to 108 atoms): 11 to 28 s each on one H100.", "relaxations of a reference crystal or molecule in each functional, in our DFT code, 2 runs (1 atoms): 12 to 16 s each on 8 vCPUs (AMD EPYC, Intel Xeon).", "a search for forms and paths with the learned potential PET-MAD-S 1.6, which only proposes structures (107 atoms): 466 s on 8 vCPUs (AMD EPYC).", "a stretch of the search for the lowest path, which is many r²SCAN relaxations and elastic bands, in our DFT code (107 atoms): 104 s on one H100.", "a search for single sites' forms with the learned potential PET-MAD-S 1.6, which only proposes structures (107 atoms): 145 s on 4 vCPUs (Intel Xeon).", "r²SCAN relaxations of one site, in our DFT code (107 atoms): 76 s on 8 vCPUs (AMD EPYC)."]}